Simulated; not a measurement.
{"formula": "Ba4BiSbO", "space_group": "I4mm", "property": "band gap under pressure", "method": {"name": "r²SCAN+rVV10, from cells of slightly less and more volume with the shape and atoms relaxed, at 0 K", "program": "dft", "known_error": "In our tests of r²SCAN on nine mostly stiff crystals without moments, the gap's dE/d ln V was on average 1.0 eV from the measured one and its dE/dP 7 meV per GPa, though a soft crystal's error per GPa can be many times that."}, "notes": ["The remaining notes are on the crystal's structure and ground state.", "The ground state's two gaps alone don't show whether spin–orbit coupling has inverted the bands.", "Without spin–orbit coupling, the gap in r²SCAN+rVV10 of a compound of Pb, Bi or Po can be far wider than the real one, as it is in PbTe and Bi₂Te₃.", "With spin–orbit coupling a gap in r²SCAN+rVV10 is usually too narrow, unless the bands are inverted, so it needn't be nearer the real one than the gap without."], "caution": "Some of these results are doubtful; see the notes after them.", "structure": {"cell": {"a": 5.237, "c": 18.701}, "sites": [["Ba", "2a", 0, 0, 0], ["Ba", "2a", 0, 0, 0.3462], ["Ba", "4b", 0, 0.5, 0.1625], ["Bi", "2a", 0, 0, 0.8028], ["Sb", "2a", 0, 0, 0.5291], ["O", "2a", 0, 0, 0.1426]], "relaxed_in": "r²SCAN+rVV10", "starting_structure": "a calculated one, made by putting other elements into a structure from the Materials Project or the Crystallography Open Database and relaxing it with the learned potential PET-OMat"}, "values": {"gap_slope_with_pressure_meV_per_GPa": -49.4, "gap_slope_with_log_volume_eV": 1.73, "least_direct_gap_slope_with_log_volume_eV": 1.73, "hydrostatic_bulk_modulus_GPa": 35.0}, "ground_state": {"method": "r²SCAN+rVV10", "program": "dft", "energy_above_hull_meV_per_atom": 0, "band_gap_eV": 0.89, "band_gap_with_spin_orbit_eV": 0.51, "magnetic_order": "none"}, "notes_on_the_results": {"notes": ["With 2% less and more volume (steps of 0.02 in ln V), and the shape and atoms relaxed, the pressure changes by +0.73 and −0.67 GPa, which is a bulk modulus of 35.0 GPa. Each 1% of volume changes a by 0.29% and c by 0.42%.", "The r²SCAN+rVV10 gap changes by −37 meV when squeezed and by +33 meV when stretched, so dE/d ln V is 1.73 eV and dE/dP is −49.4 meV per GPa.", "The gap stays direct, so the least direct gap has nearly the same slope.", "Spin–orbit coupling may invert the bands, and these values, which leave it out, could then be far off."]}, "run_times": {"this_property": ["r²SCAN+rVV10 relaxation in a fixed cell, 5 runs (7 atoms, 147 k-points): from 7 s (1 step) to 15 s (5 steps) on 16 vCPUs (AMD EPYC), summing to 55 s.", "r²SCAN+rVV10 single point with band energies, 3 runs (7 atoms): from 11 s (36 k-points, bands at 21 k-points) to 13 s (100 k-points, bands at 18 k-points) on 4 vCPUs (AMD EPYC), summing to 36 s.", "Together these used 17 vCPU-minutes."]}}